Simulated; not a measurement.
{"series": "Core levels of the products of the adsorption of the hydrides of Ge, As, Se and Br on Ir(111), with a quarter layer of O in fcc hollows (2×2)", "what_changes": "the element", "about": "These values are gathered from the members' own records, and the series may have further members that aren't given here. A pair of members is compared in the methods that have both. The methods disagree on it if two put it in opposite orders, each by more than any stated margin, and it's otherwise too close to tell if one is within that margin. Signs are counted likewise. A percentage is null where the mean size is within the margin. Agreement between methods doesn't show that they're right.", "quantities": [{"quantity": "shift of the named atom's line from the free molecule's, in eV", "methods_and_checks": ["Plane-wave PAW DFT in VASP 6.6.1, as the difference of total energies with and without a core hole, corrected on a surface for the hole's periodic images. Each functional takes the same structure, which r²SCAN+rVV10 in our DFT code relaxed, mostly from a learned potential's proposal. Each element's binding energies are tied to one measured line, so the functionals' agreement on their size shows little, and it's their changes between members that test them. The runs have a frozen core, and on our test molecules r²SCAN's 2p shifts of Al, Si, P and S were on average 6 to 7% larger than all-electron PySCF's, by up to 0.6 eV, and some metals' were off by as large a share or more. A small shift whose initial- and final-state parts nearly cancel can be off by a larger one. A member with unlike atoms of an element gives the sort that its note names. Unless the quantity names an element, that atom can be of another element from one member to the next, as the one that binds comes first. Outside metals each face has its own zero, its vacuum level, so a change of binding energy between faces includes that of their potentials, and spectra wouldn't show it as it stands. Members can differ in their site and coverage, and their own records have the known errors."], "members": [{"member": "GeH4", "note": "3d5/2 of Ge in GeH2, bonded to 2 H, and to 2 Ir of the surface; counted from free GeH4's Ge bonded to 4 H; its sort is unchecked against measurements", "r²SCAN": -2.13, "RPBE": -2.23, "PBEsol": -1.99}, {"member": "HBr", "note": "3d5/2 of Br, bonded to 2 Ir of the surface; counted from free HBr's Br bonded to H", "r²SCAN": -2.96, "RPBE": -3.06, "PBEsol": -2.79}], "agreement": {"margin": 0.1, "all methods": {"on_each_member's_sign": {"agree": 2, "disagree": 0}, "on_each_pair's_order": {"agree": 1, "disagree": 0}}, "RPBE against r²SCAN": {"on_each_member's_sign": {"agree": 2, "disagree": 0}, "on_each_pair's_order": {"agree": 1, "disagree": 0}, "mean_difference": -0.1, "mean_absolute_difference_as_percent_of_the_mean_size": 3.9, "mean_absolute_difference_in_changes_between_members_as_percent_of_their_mean_size": 0.0}, "PBEsol against r²SCAN": {"on_each_member's_sign": {"agree": 2, "disagree": 0}, "on_each_pair's_order": {"agree": 1, "disagree": 0}, "mean_difference": 0.155, "mean_absolute_difference_as_percent_of_the_mean_size": 6.1, "mean_absolute_difference_in_changes_between_members_as_percent_of_their_mean_size": 3.6}}}, {"quantity": "shift from the substrate's own line, of a surface atom that the species has changed, in eV", "methods_and_checks": ["Plane-wave PAW DFT in VASP 6.6.1, as the difference of total energies with and without a core hole, corrected on a surface for the hole's periodic images. Each functional takes the same structure, which r²SCAN+rVV10 in our DFT code relaxed, mostly from a learned potential's proposal. Each element's binding energies are tied to one measured line, so the functionals' agreement on their size shows little, and it's their changes between members that test them. The runs have a frozen core, and on our test molecules r²SCAN's 2p shifts of Al, Si, P and S were on average 6 to 7% larger than all-electron PySCF's, by up to 0.6 eV, and some metals' were off by as large a share or more. A small shift whose initial- and final-state parts nearly cancel can be off by a larger one. A member with unlike atoms of an element gives the sort that its note names. Unless the quantity names an element, that atom can be of another element from one member to the next, as the one that binds comes first. Outside metals each face has its own zero, its vacuum level, so a change of binding energy between faces includes that of their potentials, and spectra wouldn't show it as it stands. Members can differ in their site and coverage, and their own records have the known errors."], "members": [{"member": "GeH4", "note": "4f7/2 of surface Ir bonded to O and 9 Ir, and to Ge of the species; its sort is unchecked against measurements", "r²SCAN": -0.01, "RPBE": -0.02, "PBEsol": -0.02}, {"member": "HBr", "note": "4f7/2 of surface Ir bonded to 9 Ir, and to Br of the species", "r²SCAN": -0.49, "RPBE": -0.48, "PBEsol": -0.47}], "agreement": {"margin": 0.1, "all methods": {"on_each_member's_sign": {"agree": 1, "disagree": 0, "too_close_to_tell": 1}, "on_each_pair's_order": {"agree": 1, "disagree": 0}}, "RPBE against r²SCAN": {"on_each_member's_sign": {"agree": 1, "disagree": 0, "too_close_to_tell": 1}, "on_each_pair's_order": {"agree": 1, "disagree": 0}, "mean_difference": 0.0, "mean_absolute_difference_as_percent_of_the_mean_size": 4.0, "mean_absolute_difference_in_changes_between_members_as_percent_of_their_mean_size": 4.2}, "PBEsol against r²SCAN": {"on_each_member's_sign": {"agree": 1, "disagree": 0, "too_close_to_tell": 1}, "on_each_pair's_order": {"agree": 1, "disagree": 0}, "mean_difference": 0.005, "mean_absolute_difference_as_percent_of_the_mean_size": 6.0, "mean_absolute_difference_in_changes_between_members_as_percent_of_their_mean_size": 6.3}}}]}